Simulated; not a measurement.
{"formula": "FeAlO2Cl2", "space_group": "Pmm2", "property": "relaxed structure and formation energy", "method": {"name": "r²SCAN+U+rVV10 (U = 2.5 eV on Fe)", "program": "dft", "known_error": "On oxides and halides with a U in our tests, it missed measured formation enthalpies by 0.03 eV per atom and volumes by 2% on average. Its competing phases and elements may have used any of our builds. Put on one zero, their energies agreed within 0.13 meV per atom in nine of ten, but about one magnetic run in fifty ended in another state."}, "notes": ["The hull is built from a list of measured and predicted phases of these elements, in the same method. Most of those were relaxed by a learned potential and then loosely by DFT, which in a few left the potential's cell as it was.", "The energies of the metals with a U, and of O₂, F₂ and Cl₂, each have a shift that is fitted to measured formation enthalpies.", "A label such as O1 counts that element's sites, in the structure's order.", "The formation energy is relative to Fe's fitted energy, fcc Al, O₂'s fitted energy and Cl₂'s fitted energy.", "Our list of phases has no other structure of this formula, so none was compared.", "Its gap is called direct or indirect in the zone of the magnetic cell, which is twice as large as the crystal's primitive cell and folds its bands.", "In our tests on oxides, the gap in r²SCAN with a U missed measured ones by 0.5 eV on average, and was about as often too wide as too narrow.", "r²SCAN+U+rVV10 can choose the wrong magnetic order, or give one to a crystal that really has none."], "structure": {"cell": {"a": 3.21, "b": 3.688, "c": 7.879}, "sites": [["Fe", "1a", 0, 0, 0], ["Al", "1d", 0.5, 0.5, 0.2228], ["O", "1b", 0, 0.5, 0.0748], ["O", "1c", 0.5, 0, 0.1713], ["Cl", "1b", 0, 0.5, 0.4344], ["Cl", "1c", 0.5, 0, 0.7807]], "relaxed_in": "r²SCAN+U+rVV10 (U = 2.5 eV on Fe)", "before_relaxation": {"source": "a calculated one from the Open Quantum Materials Database", "space_group": "Pmm2", "cell": {"a": 3.204, "b": 3.747, "c": 8.018}, "sites": [["Fe", "1a", 0, 0, 0], ["Al", "1d", 0.5, 0.5, 0.2192], ["O", "1b", 0, 0.5, 0.0734], ["O", "1c", 0.5, 0, 0.1694], ["Cl", "1b", 0, 0.5, 0.429], ["Cl", "1c", 0.5, 0, 0.7838]]}}, "values": {"formation_energy_eV_per_atom": -2.033, "energy_above_hull_meV_per_atom": 90, "band_gap_eV": 2.15, "gap_is_direct": true, "least_direct_gap_eV": 2.15, "density_g_per_cm3": 3.31, "volume_Å3_per_atom": 15.55, "magnetic_order": "antiferromagnetic", "kind_of_order_is_decided_in_this_method": true, "net_moment_μB_per_formula_unit": 0.0, "dimensions_of_bonding": 2, "is_polar": true, "nearest_neighbours_Å": {"Al–O": 1.89, "Fe–O": 1.94, "Al–Cl": 2.31, "Fe–Cl": 2.36}, "neighbours": {"Fe": "4 O (2 at 1.94 and 2 at 2.10 Å) and 2 Cl at 2.36 Å [FeO₄Cl₂ octahedron, angles 79 to 103°]", "Al": "4 O (2 at 1.89 and 2 at 1.98 Å) and 2 Cl at 2.31 Å [AlO₄Cl₂ octahedron, angles 82 to 108°]", "O1": "2 Fe at 1.94 Å and 2 Al at 1.98 Å", "O2": "2 Al at 1.89 Å (155° apart) and 2 Fe at 2.10 Å", "Cl1": "2 Al at 2.31 Å (88° apart)", "Cl2": "2 Fe at 2.36 Å (86° apart)"}, "shortest_distances_of_other_pairs_Å": {"Fe–Al": 3.01, "Fe–Fe": 3.21, "Al–Al": 3.21}, "lowest_mixture_of_other_formulas": [{"formula": "FeCl3", "space_group": "R-3", "share_of_atoms": 0.444, "formation_energy_eV_per_atom": -1.054, "structure_is_from": "the Materials Project"}, {"formula": "Al2O3", "space_group": "R-3c", "share_of_atoms": 0.417, "formation_energy_eV_per_atom": -3.401, "structure_is_from": "the Materials Project"}, {"formula": "Fe2O3", "space_group": "R-3c", "share_of_atoms": 0.139, "formation_energy_eV_per_atom": -1.715, "structure_is_from": "the Materials Project"}], "energy_above_that_mixture_meV_per_atom": 90}, "notes_on_the_results": {"notes": ["DFT reaches this structure both by itself and after a learned potential has taken the relaxation's first steps. No distortion of lower symmetry was looked for, except any that an order of spins or orbitals brings, so the crystal may be unstable against one.", "Through its 4 O and 2 Cl, Fe shares edges with 2 Fe and 4 Al, and corners with 2 Fe (Fe–O–Fe 145°). Through its 4 O and 2 Cl, Al shares edges with 4 Fe and 2 Al, and corners with 2 Al (Al–O–Al 155°).", "The strongest bonds, judged by their lengths, form layers, and the shortest contact between those is Cl–Cl at 3.66 Å.", "Occupations of the d shells' natural orbitals, out of 1 for each spin, with U = 2.5 eV on Fe: Fe, majority 1.00 × 3, 0.99 × 2 and minority 0.29, 0.28, 0.14, 0.08, 0.07."]}, "run_times": {"relaxation_and_ground_state": ["The learned potential PET-OMat, first guess at the structure, which DFT may not use (6 atoms): 12 s on 4 vCPUs (AMD EPYC).", "r²SCAN+U+rVV10 single point, 16 runs: from 6 s (6 atoms, 60 k-points, light settings) to 15 s (24 atoms, 16 k-points, spin-polarised, light settings) on 4 vCPUs (Intel Xeon), summing to 2.7 min.", "r²SCAN+U+rVV10 relaxation, 3 runs (6 atoms, spin-polarised): from 12 s (100 k-points, 2 steps) to 23 s (80 k-points, 10 steps) on 4 vCPUs (Intel Xeon), summing to 48 s.", "r²SCAN+U+rVV10 relaxation, 5 runs (spin-polarised): from 12 s (6 atoms, 400 k-points, 2 steps) to 28 s (6 atoms, 400 k-points, 8 steps) on 16 vCPUs (Intel Xeon), summing to 1.8 min.", "r²SCAN+U+rVV10 search for the lowest filling of the orbitals (6 atoms, 24 k-points, spin-polarised, light settings): 10 s on 4 vCPUs (Intel Xeon).", "r²SCAN+U+rVV10 single point with band energies, 2 runs (12 atoms, 216 k-points, spin-polarised): 11 s (bands at 8 k-points) and 36 s (bands at 82 k-points) on 16 vCPUs (Intel Xeon).", "Together these used 56 vCPU-minutes."]}}